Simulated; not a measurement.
{"formula": "HgCdTe2", "space_group": "P3m1", "property": "surface energy and band edges", "of": {"face": "(1 1 -2 0)", "termination": "HgCdTe2, with HgCdTe2 at 2.30 Å beneath it as cut"}, "method": {"name": "r²SCAN+rVV10 on a slab, with HSE06 for the band edges that are marked so", "program": "dft", "known_error": "In our tests on ten faces, ionisation energies were on average 0.4 eV off in HSE06 and 0.8 in r²SCAN, and up to 1.1 and 1.7 too low (MgO), and seven faces' affinities 0.3 and 0.4 eV off on average, and up to 0.9 and 1.2; the surface energy is untested."}, "notes": ["The cut breaks 3.3 Cd–Te (2.82 Å) and 3.3 Hg–Te (2.83 Å) bonds per nm², for the two new faces together.", "The slab is bare and stoichiometric. A learned potential (PET-OMat) chose its cut and starting positions, from which r²SCAN+rVV10 relaxed it, with its middle held. A reconstruction may have been missed.", "The remaining notes are on the crystal's structure and ground state.", "With spin–orbit coupling a gap in r²SCAN+rVV10 is usually too narrow, so it needn't be nearer the real one than the gap without."], "caution": "Some of these results are doubtful; see the notes after them.", "values": {"surface_energy_J_per_m2": 0.28, "ionisation_energy_eV": 5.16, "electron_affinity_eV": 4.95, "ionisation_energy_hse06_eV": 5.38, "electron_affinity_hse06_eV": 4.77, "gap_at_face_eV": 0.21, "tensile_surface_stress_averaged_over_directions_N_per_m": 0.3, "outer_atoms_move_out_from_slab_middle_A": {"Hg": -0.6, "Te": 0.2, "Cd": -0.62}}, "structure": {"cell": {"a": 4.606, "c": 7.556}, "sites": [["Hg", "1a", 0, 0, 0], ["Cd", "1b", "1/3", "2/3", 0.4985], ["Te", "1a", 0, 0, 0.3747], ["Te", "1b", "1/3", "2/3", 0.8731]], "relaxed_in": "r²SCAN+rVV10", "starting_structure": "a calculated one from the Open Quantum Materials Database", "slab": {"atoms": 40, "thickness_A": 23.0, "surface_cell": {"a": 7.56, "b": 7.98, "gamma": 90.0}}}, "ground_state": {"method": "r²SCAN+rVV10", "program": "dft", "energy_above_hull_meV_per_atom": 9, "magnetic_order": "none"}, "notes_on_the_results": {"notes": ["The values leave out spin–orbit coupling, which takes the crystal's gap from 0.21 to 0.00 eV, and can move both band edges. If it inverts the bands, the real face may have states that cross the gap.", "The remaining notes are on the crystal's structure and ground state.", "In r²SCAN+rVV10, a gap as narrow as this crystal's is often half the real one, or less."]}, "run_times": {"this_property": ["The learned potential PET-OMat, first guess at the structure, which DFT may not use (4 atoms): 10 s on 4 vCPUs (AMD EPYC).", "The learned potential PET-OMat, screening and relaxations of candidate slabs, 4 runs (at most 128 atoms): from 30 s (1 face) to 2.0 min (12 faces) on 16 vCPUs, summing to 3.9 min.", "r²SCAN+rVV10 relaxation in a fixed cell, 10 runs (cell with vacuum): from 29 s (16 atoms, 15 k-points, 6 steps) to 5.4 min (64 atoms, 9 k-points, 11 steps) on 16 vCPUs (AMD EPYC), summing to 19 min.", "r²SCAN+rVV10 single point, 25 runs: from 21 s (28 atoms, 9 k-points, cell with vacuum) to 3.7 min (64 atoms, 30 k-points, cell with vacuum) on 16 vCPUs, summing to 39 min.", "r²SCAN+rVV10 single point, 8 runs: from 18 s (4 atoms, 240 k-points) to 1.9 min (4 atoms, 1,596 k-points) on 4 vCPUs (AMD EPYC), summing to 5.5 min.", "r²SCAN+rVV10 single point with band energies, 5 runs (cell with vacuum): from 70 s (24 atoms, 28 k-points, bands at 22 k-points) to 5.7 min (64 atoms, 12 k-points, bands at 12 k-points) on 16 vCPUs (AMD EPYC), summing to 17 min.", "r²SCAN+rVV10 single point with band energies, 2 runs (4 atoms, bands at 1 k-point): 8 s (144 k-points) and 8 s (196 k-points) on 4 vCPUs (AMD EPYC).", "HSE06 single point (4 atoms, 144 k-points): 12 s on 16 vCPUs (AMD EPYC).", "HSE06 single point with band energies (4 atoms, 144 k-points, bands at 4 k-points): 28 s on 16 vCPUs (AMD EPYC).", "HSE06 single point, 3 runs (cell with vacuum): from 10 min (16 atoms, 12 k-points) to 42 min (32 atoms, 6 k-points) on 16 vCPUs (AMD EPYC), summing to 83 min.", "HSE06 single point (48 atoms, 4 k-points, cell with vacuum): 74 min on 32 vCPUs (AMD EPYC).", "Together these used 83 vCPU-hours.", "These runs were for 7 cuts of its faces together."]}}